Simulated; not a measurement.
{"formula": "Ca5IrAu2", "space_group": "Pbam", "property": "relaxed structure and formation energy", "method": {"name": "r²SCAN", "program": "dft", "known_error": "On alloys and other crystals with few anions or none in our tests, it missed measured formation enthalpies by 0.05 eV per atom and volumes by 1.5% on average. Its competing phases and elements may have used any of our builds. Put on one zero, their energies agreed within 0.13 meV per atom in nine of ten, but about one magnetic run in fifty ended in another state."}, "notes": ["A learned potential took the relaxation's first steps, and DFT finished it. No distortion of lower symmetry was looked for, except any that an order of spins or orbitals brings, so the crystal may be unstable against one.", "The values with spin–orbit coupling rest on a further run, with no atom moved. All the others leave it out.", "The hull is built from a list of measured and predicted phases of these elements, in the same method. Most of those were relaxed by a learned potential and then loosely by DFT, which in a few left the potential's cell as it was.", "In our tests the cohesive energies of 22 transition metals missed by 0.4 eV per atom on average, and a compound carries its elements' errors in proportion.", "The states at the Fermi level are averaged over about 0.1 eV.", "A label such as Ca1 counts that element's sites, in the structure's order.", "The formation energy is relative to fcc Ca, fcc Ir and fcc Au.", "Our list of phases has no other structure of this formula, so none was compared."], "values": {"formation_energy_eV_per_atom": -0.576, "energy_above_hull_meV_per_atom": 38, "cohesive_energy_eV_per_atom": 3.62, "band_gap_eV": 0.0, "states_at_fermi_level_per_eV_per_atom": 0.38, "unenhanced_sommerfeld_coefficient_mJ_per_K2_per_mol_of_atoms": 0.9, "density_g_per_cm3": 6.09, "volume_Å3_per_atom": 26.81, "magnetic_order": "none", "formation_energy_with_spin_orbit_eV_per_atom": -0.567, "band_gap_with_spin_orbit_eV": 0.0, "states_at_fermi_level_with_spin_orbit_per_eV_per_atom": 0.35, "dimensions_of_bonding": 3, "is_polar": false, "nearest_neighbours_Å": {"Ca–Ir": 2.77, "Ca–Au": 3.08}, "neighbours": {"Ca1": "4 Au at 3.10 Å and 6 Ca (4 at 3.54 and 2 at 3.61 Å)", "Ca2": "1 Ir at 2.77 Å, 4 Au (2 at 3.20 and 2 at 3.21 Å) and 5 Ca (1 at 3.61, 2 at 3.68 and 2 at 3.73 Å)", "Ca3": "2 Ir at 2.81 Å, 3 Au (1 at 3.08, 1 at 3.21 and 1 at 3.80 Å) and 7 Ca at 3.36 to 3.73 Å", "Ir": "6 Ca (2 at 2.77 and 4 at 2.81 Å) [octahedron, angles 73 to 107°]", "Au": "9 Ca (8 at 3.08 to 3.21 and 1 at 3.80 Å)"}, "lowest_mixture_of_other_formulas": [{"formula": "Ca4IrAu", "space_group": "C2/c", "share_of_atoms": 0.562, "formation_energy_eV_per_atom": -0.527, "structure_is_from": "Alexandria"}, {"formula": "Ca3Au2", "space_group": "R-3", "share_of_atoms": 0.391, "formation_energy_eV_per_atom": -0.747, "structure_is_by_analogy": true}, {"formula": "CaIr2", "space_group": "P6_3/mmc", "share_of_atoms": 0.047, "formation_energy_eV_per_atom": -0.545, "structure_is_by_analogy": true}], "energy_above_that_mixture_meV_per_atom": 38}, "structure": {"cell": {"a": 7.655, "b": 12.424, "c": 4.509}, "sites": [["Ca", "2a", 0, 0, 0], ["Ca", "4g", 0.1591, 0.2997, 0], ["Ca", "4h", 0.1712, 0.5845, 0.5], ["Ir", "2c", 0, 0.5, 0], ["Au", "4h", 0.0498, 0.8319, 0.5]], "relaxed_in": "r²SCAN", "before_relaxation": {"source": "a calculated one from the Alexandria database", "space_group": "Pbam", "cell": {"a": 7.642, "b": 12.496, "c": 4.573}, "sites": [["Ca", "2a", 0, 0, 0], ["Ca", "4g", 0.1561, 0.2982, 0], ["Ca", "4h", 0.1724, 0.5839, 0.5], ["Ir", "2c", 0, 0.5, 0], ["Au", "4h", 0.0549, 0.8326, 0.5]]}}, "notes_on_the_results": {"notes": ["No lower state came from starting with parallel spins."]}, "run_times": {"relaxation_and_ground_state": ["The learned potential PET-MAD, first guess at the structure, which DFT may not use (16 atoms): 13 s on 4 vCPUs (Intel Xeon).", "r²SCAN single point, 2 runs (16 atoms): 12 s (96 k-points, light settings) and 60 s (30 k-points, spin-polarised) on 4 vCPUs.", "r²SCAN single point, 3 runs (16 atoms): from 7 s to 24 s (both of those: 96 k-points, spin-polarised, light settings) on 16 vCPUs, summing to 41 s.", "r²SCAN relaxation, 2 runs (16 atoms, 5 steps): 14 s (135 k-points) and 40 s (210 k-points) on 16 vCPUs.", "r²SCAN single point with band energies (16 atoms, 120 k-points, bands at 127 k-points): 37 s on 16 vCPUs (Intel Xeon).", "r²SCAN single point with density of states (16 atoms, 48 k-points, 384-point k-mesh for the density of states): 25 s on 16 vCPUs (Intel Xeon).", "r²SCAN+SOC single point with density of states (16 atoms, 48 k-points, 384-point k-mesh for the density of states): 2.6 min on 16 vCPUs (Intel Xeon).", "Together these used 89 vCPU-minutes."]}}